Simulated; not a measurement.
{"formula": "BaCaCuSi3", "space_group": "Fmmm", "property": "optical response and colour of a metal", "method": {"name": "r²SCAN", "program": "dft", "known_error": "In our tests on 21 metals, its reflectance near 633 nm missed the measured one by 4 percentage points in the median, but by 19 to 28 in copper, TiN and AuAl₂, and in an earlier test by 38 in VN."}, "notes": ["The spectrum is that of independent particles, without local fields or spin–orbit coupling. The free electrons' damping isn't calculated, but taken as 0.1 eV. The transitions between bands are smeared by 0.1 eV, and their lifetimes, which would smooth peaks and dips, are left out.", "A reflectance is a flat surface's at normal incidence, and the colour is that of its mirror reflection in daylight. They and ε are means over polarisations. The film is free-standing and has that mean ε, and the sunlight is AM1.5G. The sphere is far smaller than the wavelength, and a value for a range is a mean over photon energy.", "The lowest plasmon is taken as the first energy at which ε₁ rises through zero with an ε₂ under 2, or under 5 if that zero is sharp. The strongest peak of energy loss can lie far higher. Over 8 eV ε₁ often grazes zero, so the plasmon can be many eV wide, and another zero could have counted. Its energy hasn't been tested against measurement."], "values": {"unscreened_plasma_energy_of_free_electrons_eV": 1.79, "least_unscreened_plasma_energy_over_polarisations_eV": 1.39, "polarisation_of_plasmon_and_onset": "along c", "lowest_plasmon_eV": 12.31, "interband_onset_eV": null, "reflectance_percent": {"450 nm": 41, "550 nm": 41, "633 nm": 36, "650 nm": 36}, "permittivity_at_633_nm": {"ε1": 10, "ε2": 10}, "interband_ε2": {"0.5 eV": 21, "0.75 eV": 20, "1 eV": 11, "1.25 eV": 9.4, "1.5 eV": 11, "2 eV": 10, "3 eV": 14, "5 eV": 7.3}, "colour_CIELAB": {"L*": 69, "a*": -4, "b*": -2, "C*": 5}, "sunlight_absorbed_by_an_opaque_piece_percent": 60, "daylight_through_a_10_nm_film_percent": 31, "width_of_hyperbolic_range_eV": 0.0, "absorption_of_a_small_sphere_in_water_um2_per_um3": {"400 to 700 nm": 10, "700 to 1350 nm": 5.8}, "mean_interband_ε2_from_800_to_2500_nm": 14}, "structure": {"cell": {"a": 8.248, "b": 9.486, "c": 14.075}, "sites": [["Ba", "8h", 0, 0.2472, 0], ["Ca", "8f", 0.25, 0.25, 0.25], ["Cu", "8i", 0, 0, 0.3323], ["Si", "8i", 0, 0, 0.171], ["Si", "16n", 0.2488, 0, 0.413]], "relaxed_in": "r²SCAN", "starting_structure": "a calculated one from the Open Quantum Materials Database"}, "ground_state": {"method": "r²SCAN", "program": "dft", "energy_above_hull_meV_per_atom": 28, "magnetic_order": "none"}, "notes_on_the_results": {"notes": ["The free electrons' plasma energy is 1.79 eV (1.9 along a, 1.4 along b and 2.0 along c). The plasmon is given for light polarised along c, where the crystal conducts best. That polarisation's ε₁ first rises through zero at 0.39 eV, but with an ε₂ of 36 that is too damped to count as a plasmon. The lowest zero that is sharp, or has little loss, is the plasmon at 12.31 eV.", "Up to 8 eV, the mean ε₂ of the transitions between bands has a local peak of 15 at 2.4 eV. For light polarised along c, the ε₂ of the transitions between bands is already over 1 at 0.3 eV, the lowest energy that is looked at, so no onset is given. A clear window, in which it stays under 1 just above the plasmon, is looked for only where the plasmon lies under 5 eV.", "At 633 nm, by axis, ε is 12 + 13i along a, 7.2 + 5.3i along b and 11 + 12i along c. Depending on the polarisation, it reflects 41% along a, 27% along b and 41% along c, a contrast of 14 points.", "The absorption of a small sphere of it in water has no strong, clear peak between 0.5 and 5 eV, but rises to 70 μm² per μm³ by 5 eV. The sphere's plasmon needs ε₁ near −3.5 and a small ε₂.", "From 3.30 eV to 5.76 eV, ε₁ is negative for one polarisation and positive for another, and that is the widest of several such stretches. But to count as hyperbolic it has to be larger in size than ε₂ in both, and no such range is 0.05 eV wide. Within that stretch it comes nearest at 4.34 eV, where ε is −4.3 + 9.9i along a, 4.0 + 9.1i along b and −3.7 + 11i along c."]}, "run_times": {"this_property": ["r²SCAN single point with independent-particle optics (12 atoms, 243 k-points, 150 bands, k·p interpolation between the k-points): 2.5 min on 4 vCPUs (AMD EPYC)."]}}